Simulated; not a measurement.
{"formula": "YbCoH4", "space_group": "Cmcm", "property": "relaxed structure and formation energy", "method": {"name": "r²SCAN", "program": "dft", "known_error": "On magnetic metals in our tests, it missed measured formation enthalpies by 0.08 eV per atom and volumes by 2% on average. Its competing phases and elements may have used any of our builds. Put on one zero, their energies agreed within 0.13 meV per atom in nine of ten, but about one magnetic run in fifty ended in another state."}, "notes": ["A learned potential took the relaxation's first steps, and DFT finished it. No distortion of lower symmetry was looked for, except any that an order of spins or orbitals brings, so the crystal may be unstable against one.", "The values with spin–orbit coupling rest on a further run, with no atom moved and the spins started along c. All the others leave it out.", "The hull is built from a list of measured and predicted phases of these elements, in the same method. Most of those were relaxed by a learned potential and then loosely by DFT, which in a few left the potential's cell as it was.", "In our tests the cohesive energies of 22 transition metals missed by 0.4 eV per atom on average, and a compound carries its elements' errors in proportion.", "The states at the Fermi level are averaged over about 0.1 eV.", "The formation energy leaves out zero-point energy, which matters with so much hydrogen.", "A label such as H1 counts that element's sites, in the structure's order.", "The formation energy is relative to fcc Yb, ferromagnetic fcc Co (lower in r²SCAN than its usual form) and H₂ molecules.", "Our list of phases has no other structure of this formula, so none was compared.", "r²SCAN binds trivalent Yb too weakly, by about 0.6 eV for each Yb atom beyond its usual error, and divalent YbCl₂ by 0.4, in our tests against measurement. It also puts Yb's filled 4f levels too high, which narrows the gap of a compound of divalent Yb or closes it.", "r²SCAN can give a metal moments that are too large, or that the real one lacks, and can choose the wrong order."], "caution": "Some of these results are doubtful; see the notes after them.", "values": {"formation_energy_eV_per_atom": -0.492, "energy_above_hull_meV_per_atom": 0, "cohesive_energy_eV_per_atom": 3.17, "band_gap_eV": 0.0, "states_at_fermi_level_per_eV_per_atom": 0.63, "unenhanced_sommerfeld_coefficient_mJ_per_K2_per_mol_of_atoms": 1.49, "density_g_per_cm3": 7.98, "volume_Å3_per_atom": 8.18, "magnetic_order": "ferromagnetic", "kind_of_order_is_decided_in_this_method": true, "net_moment_μB_per_formula_unit": 1.0, "formation_energy_with_spin_orbit_eV_per_atom": -0.499, "band_gap_with_spin_orbit_eV": 0.0, "states_at_fermi_level_with_spin_orbit_per_eV_per_atom": 0.95, "dimensions_of_bonding": 3, "is_polar": false, "nearest_neighbours_Å": {"Co–H": 1.6, "Yb–H": 2.26}, "neighbours": {"Yb": "13 H at 2.26 to 2.64 Å, 7 Co (4 at 3.00, 1 at 3.16 and 2 at 3.20 Å) and 2 Yb at 3.54 Å", "Co": "6 H (2 at 1.60, 2 at 1.62 and 2 at 1.77 Å) and 7 Yb (4 at 3.00, 1 at 3.16 and 2 at 3.20 Å) [CoH₆ octahedron, uneven bonds, angles 87 to 94°]", "H1": "2 Co at 1.62 Å (180° apart) and 4 Yb at 2.64 Å", "H2": "2 Co at 1.77 Å (172° apart) and 3 Yb (2 at 2.45 and 1 at 2.55 Å)", "H3": "1 Co at 1.60 Å and 3 Yb (2 at 2.26 and 1 at 2.34 Å)"}, "shortest_distances_of_other_pairs_Å": {"Co–Co": 3.24}, "lowest_mixture_of_other_formulas": [{"formula": "Yb3Co2H12", "space_group": "P-3m1", "share_of_atoms": 0.944, "formation_energy_eV_per_atom": -0.514, "structure_is_by_analogy": true}, {"formula": "Co", "share_of_atoms": 0.056}], "energy_above_that_mixture_meV_per_atom": -6}, "structure": {"cell": {"a": 3.54, "b": 11.654, "c": 4.761}, "sites": [["Yb", "4c", 0, 0.3659, 0.25], ["Co", "4c", 0, 0.0946, 0.25], ["H", "4a", 0, 0, 0], ["H", "4c", 0, 0.5845, 0.25], ["H", "8f", 0, 0.1904, 0.0099]], "relaxed_in": "r²SCAN", "before_relaxation": {"source": "a guess, made by putting other elements into another crystal's structure, and relaxing or resizing it with learned potentials", "space_group": "Cmcm", "cell": {"a": 3.545, "b": 11.629, "c": 4.74}, "sites": [["Yb", "4c", 0, 0.365, 0.25], ["Co", "4c", 0, 0.0944, 0.25], ["H", "4a", 0, 0, 0], ["H", "4c", 0, 0.5864, 0.25], ["H", "8f", 0, 0.1906, 0.0082]]}}, "notes_on_the_results": {"notes": ["Through its 13 H, Yb shares faces with 4 Yb and 6 Co, edges with 4 Yb and 1 Co, and corners with 6 Yb. Through its 6 H, Co shares faces with 6 Yb, an edge with 1 Yb, and corners with 4 Co (Co–H–Co 172 to 180°).", "The relaxed crystal is itself among the listed phases, one built by analogy with a form of ErCoH₄.", "Spin–orbit coupling's change in the states at the Fermi level is so large that it may come from a sharp peak in the density of states, and is then unreliable."]}, "run_times": {"relaxation_and_ground_state": ["The learned potential PET-OMat, first guess at the structure, which DFT may not use (12 atoms): 11 s on 4 vCPUs (AMD EPYC).", "r²SCAN single point, 2 runs (12 atoms): 12 s (120 k-points, spin-polarised) and 18 s (480 k-points, light settings) on 4 vCPUs (Intel Xeon).", "r²SCAN single point, 21 runs (spin-polarised): from 8 s (12 atoms, 540 k-points, light settings) to 42 s (24 atoms, 560 k-points) on 16 vCPUs (Intel Xeon), summing to 6.9 min.", "r²SCAN relaxation, 4 runs (spin-polarised): from 20 s (12 atoms, 432 k-points, 7 steps) to 55 s (24 atoms, 200 k-points, 7 steps) on 16 vCPUs (Intel Xeon), summing to 2.1 min.", "r²SCAN single point, 4 runs (spin-polarised, light settings): from 30 s (24 atoms, 240 k-points) to 4.0 min (12 atoms, 480 k-points) on 16 vCPUs (Intel Xeon), summing to 7.7 min.", "r²SCAN single point with band energies, 3 runs (12 atoms, 1,120 k-points, spin-polarised): from 14 s (bands at 30 k-points) to 21 s (bands at 58 k-points) on 16 vCPUs (Intel Xeon), summing to 53 s.", "r²SCAN single point with density of states (12 atoms, 300 k-points, 2,400-point k-mesh for the density of states, spin-polarised): 22 s on 16 vCPUs (Intel Xeon).", "r²SCAN+SOC single point with density of states (12 atoms, 300 k-points, 2,400-point k-mesh for the density of states): 54 s on 16 vCPUs (Intel Xeon).", "Together these used 5.1 vCPU-hours."]}}